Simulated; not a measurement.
{"formula": "Nb6Mo5Co", "space_group": "Immm", "property": "Bader charges", "method": {"name": "r²SCAN, with Bader's analysis of the density", "program": "our DFT code", "known_error": "In our tests on over 100 crystals, our DFT code's and VASP's mean charges of an element differed by 0.01 e in the median, and by about 0.3 e at most, in perchlorates, where our DFT code's match a calculation with all the electrons."}, "notes": ["Sites are numbered by element in the order of the structure's list, and are given only where an element's atoms differ by 0.05 e or more.", "A Bader charge is not an oxidation state: in a salt it's usually smaller, and in an alloy it also counts how the atoms share the space.", "Our own script averages the atoms' charges, and gives any maximum of the density on a bond between two like atoms of a non-metal or metalloid to those atoms.", "Electrons between the atoms, as in an electride, count as an atom's unless the density has a maximum there.", "The remaining notes are on the crystal's structure and ground state.", "r²SCAN puts the magnetic metals Cr, Fe and Co too low in energy beside many of their compounds, so one that has been made can seem unstable, most of all where that element is among its competing phases.", "r²SCAN can give a metal moments that are too large, or that the real one lacks, and can choose the wrong order."], "structure": {"cell": {"a": 4.515, "b": 6.394, "c": 13.597}, "sites": [["Nb", "4g", 0, 0.2502, 0], ["Nb", "8l", 0, 0.2498, 0.3341], ["Mo", "2b", 0, 0.5, 0.5], ["Mo", "4i", 0, 0, 0.1671], ["Mo", "4j", 0.5, 0, 0.3365], ["Co", "2c", 0.5, 0.5, 0]], "relaxed_in": "r²SCAN", "starting_structure": "a calculated one from the Alexandria database"}, "values": {"mean_charges_e": {"Nb": 0.63, "Mo": -0.61, "Co": -0.77}, "charges_of_unlike_sites_e": {"Mo1": -0.66, "Mo2": -0.56, "Mo3": -0.63}, "mean_basin_volumes_Å3": {"Nb": 15.0, "Mo": 18.2, "Co": 15.4}}, "ground_state": {"method": "r²SCAN", "program": "our DFT code", "energy_above_hull_meV_per_atom": 28, "magnetic_order": "antiferromagnetic"}, "run_times": {"this_property": ["Our DFT code, r²SCAN single point with Bader charges (24 atoms, 240 k-points, spin-polarised): 78 s on 16 vCPUs (AMD EPYC)."]}}